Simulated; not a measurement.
{"formula": "Zn2NBr", "space_group": "Pna2_1", "property": "spontaneous polarisation and its reversal", "method": {"name": "r²SCAN, by the Berry phase along a path from a relaxed non-polar structure, at 0 K", "program": "The DFT code, with our own scripts for that structure, the path, the branch and the barrier", "known_error": "In our tests on 22 ferroelectric phases, the polarisation at 0 K was typically 28% from the one measured at finite temperature and usually too high, by half or more in all five with barriers under 5 meV per atom. At worst it was 6.6 times the measured one in SrBi₂Ta₂O₉ and 3.5 times in Sn₂P₂S₆, or 1.9 and 2.3 times other published values, which we took up only after seeing those misses. No measurement tests the barrier or the field."}, "notes": ["The polarisation is the change from the reference, a non-polar structure halfway to the reversed crystal, on the one branch that the Berry phase follows over 5 points of a path from there to the crystal, which are interpolated and not relaxed. It is the charge that this route carries, and one that moves other atoms, or turns whole molecules, can give another size or the opposite sign.", "The reference was relaxed with its symmetry held, and is given with its own axes, origin and order of sites.", "The shifts of the crystal's sites run from the reference to the crystal, and are measured from the mean of the N atoms.", "Of four far references that were found, DFT was given only the two that a learned potential, PET-OMat, chose after relaxing each itself. No value here is the potential's.", "The remaining notes are on the crystal's structure and ground state.", "The gap in r²SCAN is typically 20 to 30% too narrow, by our tests."], "caution": "Some of these results are doubtful; see the notes after them.", "values": {"spontaneous_polarisation_μC_per_cm2": 1.6, "switching_barrier_upper_bound_meV_per_atom": 0.0, "polar_well_depth_upper_bound_meV_per_atom": 0.0, "ideal_switching_field_upper_bound_MV_per_cm": null, "its_components_along_the_axes_μC_per_cm2": {"c": -1.6}, "quanta_between_branches_μC_per_cm2": {"c": 33.8}, "shifts_along_the_polarisation_Å": {"Zn1": -0.07, "Zn2": 0.09, "N": 0.0, "Br": -0.02}, "reference_band_gap_eV": 2.54, "reference_energy_above_the_crystal_meV_per_atom": 0.0, "reference_structure": {"space_group": "Pnma", "cell": {"a": 6.206, "b": 6.094, "c": 7.647}, "sites": [["Zn", "4a", 0, 0, 0], ["Zn", "4c", 0.124, 0.25, 0.3218], ["N", "4c", 0.4269, 0.25, 0.3725], ["Br", "4c", 0.4151, 0.25, 0.885]]}}, "structure": {"cell": {"a": 6.207, "b": 7.639, "c": 6.087}, "sites": [["Zn", "4a", 0.0076, 0.0118, 0], ["Zn", "4a", 0.1252, 0.6789, 0.2236], ["N", "4a", 0.0726, 0.1275, 0.7384], ["Br", "4a", 0.0845, 0.6156, 0.7423]], "relaxed_in": "r²SCAN", "starting_structure": "a calculated one from the Materials Project"}, "ground_state": {"method": "r²SCAN", "program": "dft", "energy_above_hull_meV_per_atom": 0, "magnetic_order": "none"}, "notes_on_the_results": {"notes": ["The energy hardly changes along the path, so the calculation can't tell whether the crystal is polar at all.", "No switching field is given, since that needs a clear barrier, and a polarisation that is sizeable and grows steadily all along the path.", "The path has a gap at every point that was calculated.", "The search went on to far references, which take a large shear, or a shift of over 1.2 Å for some atom or 0.56 Å as a root mean square. Their paths' values are printed only for comparison, since a real crystal may well not switch by so long a route.", "A far one, in space group C222_1, lies 109 meV per atom above the crystal. Its unrelaxed path's barrier is 419 meV per atom, and it carries 32.2 μC/cm².", "A far one, in space group Cmce, lies 82.4 meV per atom above the crystal. Its unrelaxed path's barrier is 556 meV per atom, and it carries 1.6 μC/cm²."]}, "run_times": {"this_property": ["r²SCAN relaxation, 5 runs (16 atoms): from 18 s (36 k-points, 5 steps) to 55 s (32 k-points, 14 steps) on 4 vCPUs (AMD EPYC), summing to 2.6 min.", "r²SCAN single point, 3 runs (16 atoms): from 18 s (120 k-points) to 23 s (150 k-points) on 4 vCPUs (AMD EPYC), summing to 63 s.", "r²SCAN single point with band energies, 2 runs (16 atoms): 10 s (32 k-points, bands at 55 k-points) and 11 s (36 k-points, bands at 72 k-points) on 16 vCPUs (AMD EPYC).", "r²SCAN single point with band energies, 6 runs (16 atoms): from 9 s (36 k-points, bands at 4 k-points) to 23 s (36 k-points, bands at 44 k-points) on 4 vCPUs (AMD EPYC), summing to 95 s.", "r²SCAN single point with Berry-phase polarisation, 9 runs (16 atoms): from 51 s (4×4×4 k-mesh) to 90 s (150 k-points) on 4 vCPUs (AMD EPYC), summing to 10 min.", "r²SCAN single point with Berry-phase polarisation, 17 runs (16 atoms): from 38 s (5×5×5 k-mesh) to 2.0 min (150 k-points) on 16 vCPUs, summing to 16 min.", "The learned potential PET-OMat, screening of polarisation-switching paths (16 atoms, 4 paths): 29 s on 4 vCPUs (AMD EPYC).", "Together these used 5.3 vCPU-hours."]}}